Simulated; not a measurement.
{"series": "Loss of CO from Cr(CO)5Z (Z neutral) as a neutral molecule, in the gas", "what_changes": "the ligand Z, which stays", "about": "These values are gathered from the members' own records, and the series may have further members that aren't given here. A pair of members is compared in the methods that have both. The methods disagree on it if two put it in opposite orders, each by more than any stated margin, and it's otherwise too close to tell if one is within that margin. Signs are counted likewise. A percentage is null where the mean size is within the margin. Agreement between methods doesn't show that they're right.", "quantities": [{"quantity": "the reaction's enthalpy at 298 K, in kJ/mol", "methods_and_checks": ["Single points, in Gaussian bases, on PBE0-D3(BJ) structures, with shared vibrational and spin–orbit terms. CCSD(T) is in a triple-zeta basis, with MP2's correction to quadruple zeta. A member may never have been made. The check that follows covers only the members that are marked as within it. On 25 measured binding enthalpies of neutral ligands (mostly CO on transition metals, and amines and ethers on group 13), ωB97M-V is off by a mean of 13 kJ/mol (12%), and misses the marks that were set beforehand."], "members": [{"member": "Cr(C2H4)(CO)5 (Z = C2H4, ethylene)", "note": "It's within the check. The DFT code warned of Cr(C2H4)(CO)5 in CCSD(T) (failed full ci check), so that method's value is less sure.", "ωB97M-V": 129.6, "PBE0-D3(BJ)": 143.6, "r²SCAN-D4": 153.4, "ωB97M(2)": 155.0, "CCSD(T)": 142.1}, {"member": "Cr(vtms)(CO)5 (Z = vtms, vinyltrimethylsilane)", "note": "It's within the check. The DFT code warned of Cr(vtms)(CO)5 in CCSD(T) (failed full ci check), so that method's value is less sure. ", "ωB97M-V": 113.8, "PBE0-D3(BJ)": 127.0, "r²SCAN-D4": 138.9, "ωB97M(2)": 130.6, "CCSD(T)": 122.2}, {"member": "Cr(C2Me2)(CO)5 (Z = C2Me2, 2-butyne)", "note": "It's within the check. The DFT code warned of Cr(C2Me2)(CO)5 in CCSD(T) (failed full ci check), so that method's value is less sure. ", "ωB97M-V": 58.2, "PBE0-D3(BJ)": 70.9, "r²SCAN-D4": 76.8, "ωB97M(2)": 75.4, "CCSD(T)": 64.1}, {"member": "Cr(CO)6 (Z = CO, carbonyl)", "note": "It's within the check.", "ωB97M-V": 162.0, "PBE0-D3(BJ)": 184.5, "r²SCAN-D4": 187.8, "ωB97M(2)": 188.8, "CCSD(T)": 177.6}, {"member": "Cr(CO)5(N2) (Z = N2, dinitrogen)", "note": "It's within the check.", "ωB97M-V": 152.2, "PBE0-D3(BJ)": 173.0, "r²SCAN-D4": 176.9, "ωB97M(2)": 176.8, "CCSD(T)": 165.9}, {"member": "Cr(CO)5(CNMe) (Z = CNMe, methyl isocyanide)", "note": "It's within the check. The DFT code warned of Cr(CO)5(CNMe) in CCSD(T) (failed full ci check), so that method's value is less sure.", "ωB97M-V": 159.9, "PBE0-D3(BJ)": 182.2, "r²SCAN-D4": 185.1, "ωB97M(2)": 185.0, "CCSD(T)": 173.9}, {"member": "Cr(CO)5(PF3) (Z = PF3, trifluorophosphine)", "note": "It's within the check.", "ωB97M-V": 167.4, "PBE0-D3(BJ)": 190.7, "r²SCAN-D4": 194.8, "ωB97M(2)": 195.4, "CCSD(T)": 183.6}, {"member": "Cr(CO)5(PH3) (Z = PH3, phosphine)", "note": "It's within the check. The DFT code warned of Cr(CO)5(PH3) in CCSD(T) (failed full ci check), so that method's value is less sure.", "ωB97M-V": 163.1, "PBE0-D3(BJ)": 187.1, "r²SCAN-D4": 190.7, "ωB97M(2)": 189.7, "CCSD(T)": 177.9}, {"member": "Cr(CO)5(PMe3) (Z = PMe3, trimethylphosphine)", "note": "It's within the check. The DFT code warned of Cr(CO)5(PMe3) in CCSD(T) (failed full ci check), so that method's value is less sure.", "ωB97M-V": 168.5, "PBE0-D3(BJ)": 191.7, "r²SCAN-D4": 196.3, "ωB97M(2)": 194.3, "CCSD(T)": 182.4}, {"member": "Cr(CO)5(PEt3) (Z = PEt3, triethylphosphine)", "note": "It's within the check. The DFT code warned of Cr(CO)5(PEt3) in CCSD(T) (failed full ci check), so that method's value is less sure.", "ωB97M-V": 169.4, "PBE0-D3(BJ)": 191.6, "r²SCAN-D4": 196.8, "ωB97M(2)": 195.4, "CCSD(T)": 182.8}, {"member": "Cr(CO)5(NH3) (Z = NH3, ammine)", "note": "It's within the check. The DFT code warned of Cr(CO)5(NH3) in CCSD(T) (failed full ci check), so that method's value is less sure. The DFT code warned of Cr(CO)4(NH3) in CCSD(T) (failed full ci check), so that method's value is less sure.", "ωB97M-V": 138.8, "PBE0-D3(BJ)": 161.3, "r²SCAN-D4": 168.0, "ωB97M(2)": 157.1, "CCSD(T)": 147.1}, {"member": "Cr(CO)5(NMe3) (Z = NMe3, trimethylamine)", "note": "It's within the check. The DFT code warned of Cr(CO)5(NMe3) in CCSD(T) (failed full ci check), so that method's value is less sure. The DFT code warned of Cr(CO)4(NMe3) in CCSD(T) (failed full ci check), so that method's value is less sure.", "ωB97M-V": 134.0, "PBE0-D3(BJ)": 152.9, "r²SCAN-D4": 159.7, "ωB97M(2)": 150.9, "CCSD(T)": 141.7}, {"member": "Cr(CO)5(py) (Z = py, pyridine)", "note": "It's within the check.", "ωB97M-V": 143.1, "PBE0-D3(BJ)": 161.5, "r²SCAN-D4": 167.3, "ωB97M(2)": 161.1, "CCSD(T)": 151.4}, {"member": "Cr(CO)5(NCMe) (Z = NCMe, acetonitrile)", "note": "It's within the check. The DFT code warned of Cr(CO)5(NCMe) in CCSD(T) (failed full ci check), so that method's value is less sure. The DFT code warned of Cr(CO)4(NCMe) in CCSD(T) (failed full ci check), so that method's value is less sure.", "ωB97M-V": 142.9, "PBE0-D3(BJ)": 163.4, "r²SCAN-D4": 167.4, "ωB97M(2)": 163.6, "CCSD(T)": 153.9}, {"member": "Cr(CO)5(OH2) (Z = OH2, aqua)", "note": "It's within the check. In PBE0-D3(BJ), Cr(CO)5(OH2) keeps 1 stray imaginary mode, of up to 50i cm⁻¹, which pushing the atoms that way didn't remove. The DFT code warned of Cr(CO)4(OH2) in CCSD(T) (failed full ci check), so that method's value is less sure.", "ωB97M-V": 124.9, "PBE0-D3(BJ)": 145.7, "r²SCAN-D4": 152.4, "ωB97M(2)": 139.9, "CCSD(T)": 131.5}, {"member": "Cr(CO)5(thf) (Z = thf, tetrahydrofuran)", "note": "It's within the check. The DFT code warned of Cr(CO)5(thf) in CCSD(T) (failed full ci check), so that method's value is less sure. The DFT code warned of Cr(CO)4(thf) in CCSD(T) (failed full ci check), so that method's value is less sure.", "ωB97M-V": 123.8, "PBE0-D3(BJ)": 143.2, "r²SCAN-D4": 148.2, "ωB97M(2)": 136.8, "CCSD(T)": 129.4}, {"member": "Cr(CO)5(SMe2) (Z = SMe2, dimethyl sulfide)", "note": "It's within the check. The DFT code warned of Cr(CO)5(SMe2) in CCSD(T) (failed full ci check), so that method's value is less sure. The DFT code warned of Cr(CO)4(SMe2) in CCSD(T) (failed full ci check), so that method's value is less sure.", "ωB97M-V": 144.1, "PBE0-D3(BJ)": 164.3, "r²SCAN-D4": 168.1, "ωB97M(2)": 164.8, "CCSD(T)": 154.7}], "agreement": {"margin": 4.0, "all methods": {"on_each_member's_sign": {"agree": 17, "disagree": 0}, "on_each_pair's_order": {"agree": 118, "disagree": 1, "too_close_to_tell": 17}}, "PBE0-D3(BJ) against ωB97M-V": {"on_each_member's_sign": {"agree": 17, "disagree": 0}, "on_each_pair's_order": {"agree": 120, "disagree": 0, "too_close_to_tell": 16}, "mean_difference": 19.9, "mean_absolute_difference_as_percent_of_the_mean_size": 14.1, "mean_absolute_difference_in_changes_between_members_as_percent_of_their_mean_size": 13.5}, "r²SCAN-D4 against ωB97M-V": {"on_each_member's_sign": {"agree": 17, "disagree": 0}, "on_each_pair's_order": {"agree": 122, "disagree": 0, "too_close_to_tell": 14}, "mean_difference": 25.5, "mean_absolute_difference_as_percent_of_the_mean_size": 18.1, "mean_absolute_difference_in_changes_between_members_as_percent_of_their_mean_size": 8.9}, "ωB97M(2) against ωB97M-V": {"on_each_member's_sign": {"agree": 17, "disagree": 0}, "on_each_pair's_order": {"agree": 123, "disagree": 1, "too_close_to_tell": 12}, "mean_difference": 21.5, "mean_absolute_difference_as_percent_of_the_mean_size": 15.2, "mean_absolute_difference_in_changes_between_members_as_percent_of_their_mean_size": 19.4}, "CCSD(T) against ωB97M-V": {"on_each_member's_sign": {"agree": 17, "disagree": 0}, "on_each_pair's_order": {"agree": 125, "disagree": 0, "too_close_to_tell": 11}, "mean_difference": 11.0, "mean_absolute_difference_as_percent_of_the_mean_size": 7.8, "mean_absolute_difference_in_changes_between_members_as_percent_of_their_mean_size": 14.5}}}, {"quantity": "the length of the bond that breaks, in Å", "methods_and_checks": ["Relaxed in PBE0-D3(BJ), in the DFT code. On 33 measured gas-phase bond lengths, PBE0-D3(BJ) is off by a mean of 0.009 Å (0.5%), and passes the marks that were set beforehand."], "members": [{"member": "Cr(C2H4)(CO)5 (Z = C2H4, ethylene)", "PBE0-D3(BJ)": 1.887}, {"member": "Cr(vtms)(CO)5 (Z = vtms, vinyltrimethylsilane)", "PBE0-D3(BJ)": 1.886}, {"member": "Cr(C2Me2)(CO)5 (Z = C2Me2, 2-butyne)", "PBE0-D3(BJ)": 1.886}, {"member": "Cr(CO)6 (Z = CO, carbonyl)", "PBE0-D3(BJ)": 1.891}, {"member": "Cr(CO)5(N2) (Z = N2, dinitrogen)", "PBE0-D3(BJ)": 1.895}, {"member": "Cr(CO)5(CNMe) (Z = CNMe, methyl isocyanide)", "PBE0-D3(BJ)": 1.884}, {"member": "Cr(CO)5(PF3) (Z = PF3, trifluorophosphine)", "PBE0-D3(BJ)": 1.888}, {"member": "Cr(CO)5(PH3) (Z = PH3, phosphine)", "PBE0-D3(BJ)": 1.881}, {"member": "Cr(CO)5(PMe3) (Z = PMe3, trimethylphosphine)", "PBE0-D3(BJ)": 1.875}, {"member": "Cr(CO)5(PEt3) (Z = PEt3, triethylphosphine)", "PBE0-D3(BJ)": 1.873}, {"member": "Cr(CO)5(NH3) (Z = NH3, ammine)", "PBE0-D3(BJ)": 1.885}, {"member": "Cr(CO)5(NMe3) (Z = NMe3, trimethylamine)", "PBE0-D3(BJ)": 1.883}, {"member": "Cr(CO)5(py) (Z = py, pyridine)", "PBE0-D3(BJ)": 1.884}, {"member": "Cr(CO)5(NCMe) (Z = NCMe, acetonitrile)", "PBE0-D3(BJ)": 1.888}, {"member": "Cr(CO)5(OH2) (Z = OH2, aqua)", "PBE0-D3(BJ)": 1.894}, {"member": "Cr(CO)5(thf) (Z = thf, tetrahydrofuran)", "PBE0-D3(BJ)": 1.89}, {"member": "Cr(CO)5(SMe2) (Z = SMe2, dimethyl sulfide)", "PBE0-D3(BJ)": 1.888}]}]}